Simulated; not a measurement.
{"property": "formation energy and charge levels of a defect in a 2D semiconductor or insulator", "host": "monolayer phosphorene (black phosphorus)", "formula": "P", "defect": "Ni on a site of P", "symbol": "Ni_P", "series": ["Atoms on a site of P, in monolayer phosphorene, with what is put in changing", "Monolayers with Ni on the site of an atom, with the host changing"], "method": "Plane-wave PAW DFT in our DFT code, on a free-standing monolayer that repeats only in its plane, with no symmetry and no vibrations. r²SCAN+rVV10 made 95 rough relaxations in a cell of 48 sites at one k-point, from different sites, remade bonds, random moves and net spins, and from the lowest neutral shapes among 120 relaxations in the learned potential PET-MAD and in another. r²SCAN+rVV10 relaxed the lowest few at each charge in the main cell of 144 sites at Γ, and HSE06, which has no dispersion here, relaxed the lowest few of those, and each charge's shape at the next. r²SCAN+rVV10 also tried HSE06's lowest. rev-vdW-DF2 relaxed only r²SCAN+rVV10's lowest, or failing that HSE06's. Each of these three functionals has its own lattice, which is held. Forces were brought under 0.025 eV/Å. The charges from −2 to +2 were tried. The screened hybrid is a single point on HSE06's structure. It is r²SCAN with a share of exact exchange that follows the sheet's calculated screening, from 7% at short range to 100% at long range. Spin–orbit coupling is only in the values that name it, which are single points with any moment along the normal. Each listed charge's lowest state in the main cell was tested by our DFT code's search for lower electronic states. A charged cell is corrected to a lone defect by our own form of the dielectric-slab correction (after Komsa and others, Phys. Rev. X 4, 031044), with r²SCAN+rVV10's static polarisabilities and the far atoms' potentials.", "lab_check_and_known_error": "This kind missed its lab check for levels, sites and ionisation energies, and passed it for the type of doping. The levels were measured by tunnelling in Mo and W dichalcogenides on substrates, while these sheets are free, and are themselves uncertain by 0.1 to 0.35 eV. With spin–orbit shifts added, HSE06's one-electron levels missed 21 measured depths by 0.30 eV on average (14% of the gap, against a mark of 10%), mostly by being shallower, and ordered 87% of clearly different pairs rightly. Its charge transition levels missed 12 by 0.29 eV (15%), the screened hybrid's by 0.27 (14%), and both ordered only 55% rightly. HSE06 had the measured type of doping in 24 of 26 cases, and the site, shape or spin in 10 of 14, some of them measured on thicker crystals, and two hosts' ionisation energies missed by 3% on average. Before doubtful measurements were set aside those were 25 of 29, 10 of 15 and, for three hosts, 6%. No formation energy was checked against a measurement. In r²SCAN+rVV10, and mostly in Mo and W dichalcogenides, a cell about twice as large moved formation energies and levels by 0.02 eV on average (under 1% of the mean energy or gap), though a shallow carrier's can move by 0.2. In that functional VASP repeated 49 formation energies to 0.02 eV on average (0.7% of their mean size), and 99 levels to under 0.01 eV (0.3% of the gap). In 59 cases from across this kind, a search with three times the starts found an HSE06 state that was over 0.1 eV lower (4% of a typical gap) at 10 of 195 charges, by up to 0.85 eV, though at none in a Mo or W dichalcogenide.", "definitions": "A defect counts as named while its guests stay near their sites and no other atom leaves its own by most of a bond. Other defects of the same atoms, such as swaps, weren't searched in full. Charge transition levels are thermodynamic, between the lowest shapes and spins found at each charge, and include the weakly screened energy of charging a sheet in vacuum. Of the band gaps, only the screened hybrid's and G₀W₀'s have that energy too, so a level just beyond another method's edge (a negative depth) can be inside a free sheet's gap. The screened hybrid's depths can be a few tenths of an eV too large, as its gap is mostly wider than G₀W₀'s and lacks spin–orbit coupling. A substrate or a dielectric would narrow the gap, and make donors and acceptors shallower. A carrier spreads over the cell if its mean weight on the outer half of the atoms is over 60% of that on all. A charge that is only such a carrier isn't counted, and a method that doesn't hold a charge has no value for its levels. A defect that is positive at mid-gap acts as a donor, and one that is negative as an acceptor, while a neutral one may still be a deep trap. There two charges are given where a level lies within 0.1 eV, and a neutral defect's spread carrier counts as given up. The screening length is 2π times the in-plane polarisability. One-electron levels are Kohn–Sham eigenvalues above that method's valence band, aligned by the far atoms with no charge correction. They're among the ten bands on either side of the last filled one, less those that spread over the cell. Without spin or spin–orbit coupling each holds two electrons. HSE06's solid reservoirs have r²SCAN+rVV10's cells, which are scaled to its own minimum unless they hold layers, chains or molecules. In a limit that is rich in one of the host's elements, the monolayer sets the other's, and no further compound is considered. A method in which the monolayer is unstable against its elements has no such limits. Heights count from the bent sheet, and nearest atoms are in Å from the defect's middle, with z along the normal. Moments are Hirshfeld's. A small v is a vacancy.", "notes": ["The functionals differ over magnetic metals, and HSE06 suits them least, so formation energies from metallic Ni are less sure, though the levels don't rest on that. In HSE06, r²SCAN+rVV10 and rev-vdW-DF2 that metal has 0.9, 0.7 and 0.6 μB, and a cohesion of 3.4, 4.8 and 4.9 eV an atom.", "Ni_P(0) is counted, in r²SCAN+rVV10 and the runs that start from it, with another shape. There: One P lies 0.72 Å inwards and 0.63 Å sideways from a site of P, with 3 P at 2.14, 2.18 and 2.23 Å and 1 Ni at 2.21 Å. One Ni lies 0.66 Å inwards and 0.19 Å sideways from a site of P, with 4 P at 2.18 and 2.21 (×3) Å. Those two sites are 3.52 Å apart. The sheet bends by 0.3 Å across the cell.", "Ni_P(-1) is counted, in r²SCAN+rVV10 and the runs that start from it, with a net spin of 0 μB and another shape. There: One P lies 0.64 Å inwards and 0.64 Å sideways from a site of P, with 3 P at 2.14, 2.17 and 2.23 Å and 1 Ni at 2.19 Å. One Ni lies 0.82 Å inwards and 0.29 Å sideways from a site of P, with 5 P at 2.17, 2.19, 2.22 (×2) and 2.66 Å. Those two sites are 3.52 Å apart. The sheet bends by 0.3 Å across the cell.", "Ni_P(-1) has another spin within 0.05 eV in HSE06, so its spin is undecided.", "At the charge +2, r²SCAN+rVV10 didn't hold a further hole at the defect.", "At the charge -2, HSE06 didn't hold a further electron at the defect."], "host_values": {"lattice_constants_Å": {"HSE06": [3.284, 4.583], "r²SCAN+rVV10": [3.288, 4.587], "rev-vdW-DF2": [3.309, 4.541]}, "bonds_in_HSE06_Å": {"P–P": [2.2, 2.23]}, "band_gap_eV": {"HSE06": 1.6, "screened hybrid": 2.15, "r²SCAN+rVV10": 1.03, "rev-vdW-DF2": 0.78, "r²SCAN+rVV10 with spin–orbit coupling": 1.03, "G₀W₀ from r²SCAN, on HSE06's structure": 2.18}, "valence_band_from_the_vacuum_eV": {"HSE06": -5.46, "screened hybrid": -5.76, "r²SCAN+rVV10": -5.2, "rev-vdW-DF2": -5.16, "r²SCAN+rVV10 with spin–orbit coupling": -5.2}, "static_screening_length_in_r²SCAN+rVV10_Å": 32.4}, "formation_energy_when_neutral_eV": {"caution": "Some of these results are doubtful; see the notes after them.", "from fcc Ni and black P": {"HSE06": 1.04, "r²SCAN+rVV10": 1.13, "rev-vdW-DF2": 1.01}, "with P from the monolayer itself": {"HSE06": 1.05, "r²SCAN+rVV10": 1.22, "rev-vdW-DF2": 1.11}, "notes_on_the_results": {"caution": ["At the charge 0, r²SCAN+rVV10 has another shape or spin than HSE06, and rev-vdW-DF2 starts from that."]}}, "charge_with_the_Fermi_level_at_mid_gap": {"HSE06": "0", "screened hybrid": "0", "r²SCAN+rVV10": "0", "rev-vdW-DF2": "0"}, "charges_stable_within_the_gap": {"HSE06": [0, -1], "screened hybrid": [0, -1]}, "charge_transition_levels": [{"transition": "(+1/0)", "caution": "Some of these results are doubtful; see the notes after them.", "from_the_vacuum_eV": {"HSE06": -5.9, "screened hybrid": -5.76, "r²SCAN+rVV10": -5.49, "rev-vdW-DF2": -5.41, "r²SCAN+rVV10 with spin–orbit coupling": -5.49}, "above_the_valence_band_eV": {"HSE06": -0.44, "screened hybrid": 0.0, "r²SCAN+rVV10": -0.29, "rev-vdW-DF2": -0.25, "r²SCAN+rVV10 with spin–orbit coupling": -0.29}, "below_the_conduction_band_eV": {"HSE06": 2.04, "screened hybrid": 2.16, "r²SCAN+rVV10": 1.33, "rev-vdW-DF2": 1.03, "r²SCAN+rVV10 with spin–orbit coupling": 1.32}, "notes_on_the_results": {"caution": ["The defect overlaps its images, so this value depends on the cell's size. In r²SCAN+rVV10 it moves by -0.21 eV from Γ to the zone's boundary. At the charge 0, r²SCAN+rVV10 has another shape or spin than HSE06, and rev-vdW-DF2 starts from that. At the charge +1 the carrier is lower when spread over the cell in HSE06, where a higher state that holds it is counted."]}}, {"transition": "(0/-1)", "from_the_vacuum_eV": {"HSE06": -4.54, "screened hybrid": -4.45, "r²SCAN+rVV10": -4.57, "rev-vdW-DF2": -4.58, "r²SCAN+rVV10 with spin–orbit coupling": -4.57}, "above_the_valence_band_eV": {"HSE06": 0.92, "screened hybrid": 1.31, "r²SCAN+rVV10": 0.63, "rev-vdW-DF2": 0.57, "r²SCAN+rVV10 with spin–orbit coupling": 0.63}, "below_the_conduction_band_eV": {"HSE06": 0.68, "screened hybrid": 0.84, "r²SCAN+rVV10": 0.4, "rev-vdW-DF2": 0.21, "r²SCAN+rVV10 with spin–orbit coupling": 0.4}, "notes_on_the_results": {"caution": ["At the charge 0, r²SCAN+rVV10 has another shape or spin than HSE06, and rev-vdW-DF2 starts from that. At the charge -1, r²SCAN+rVV10 has another shape or spin than HSE06, and rev-vdW-DF2 starts from that."]}}], "agreement_of_the_methods": "HSE06, r²SCAN+rVV10 and rev-vdW-DF2 agree on the sign of the formation energy from the elements, and span 0.12 eV, or 11% of the largest. HSE06, screened hybrid, r²SCAN+rVV10 and rev-vdW-DF2 agree on its charge at mid-gap. From the vacuum, the 4 functionals' (+1/0) levels span 0.49 eV, or 31% of HSE06's gap. From the vacuum, the 4 functionals' (0/-1) levels span 0.13 eV, or 8% of HSE06's gap.", "states": [{"charge": 1, "method": "HSE06", "net_spin_μB": 0, "structure": "One P lies 0.80 Å inwards and 0.65 Å sideways from a site of P, with 3 P at 2.14, 2.18 and 2.23 Å and 1 Ni at 2.19 Å. One Ni lies 0.63 Å inwards and 0.19 Å sideways from a site of P, with 4 P at 2.11, 2.19 and 2.21 (×2) Å. Those two sites are 3.50 Å apart. The sheet bends by 0.5 Å across the cell.", "Bader_charges_e": ["P -0.21", "Ni +0.15"], "one_electron_levels_in_the_gap_eV": {"HSE06": ["0.28: empty, 88% on P, 12% on Ni"], "r²SCAN+rVV10 with spin–orbit coupling": ["0.11 (×2): empty"]}, "charge_correction_eV": 0.56, "nearest_atoms": ["P 0.37 -0.36 -0.26", "Ni -0.91 1.35 0.20", "P -2.64 2.57 0.25", "P -1.23 0.10 -1.60", "P 2.23 0.59 -0.90", "P 0.53 2.80 1.02", "P 0.50 -1.83 1.42", "P 0.59 3.53 -1.09", "P 2.33 1.53 1.12", "P 3.77 -1.00 -0.92", "P -4.34 1.32 0.67", "P -2.83 -1.31 -1.14"]}, {"charge": 0, "method": "HSE06", "net_spin_μB": 1, "structure": "One Ni lies 0.06 Å inwards from a site of P, with 3 P at 2.20 Å. The sheet bends by 0.2 Å across the cell.", "largest_moments_μB": ["Ni 0.99"], "Bader_charges_e": ["Ni +0.33"], "one_electron_levels_in_the_gap_eV": {"HSE06": ["0.75: up, empty, 86% on P, 14% on Ni", "1.35: down, empty, 64% on P, 36% on Ni"], "r²SCAN+rVV10 with spin–orbit coupling": ["0.30: empty"]}, "nearest_atoms": ["Ni 0.00 0.00 0.85", "P 1.69 1.40 0.90", "P -1.69 1.40 0.90", "P 0.00 -0.80 -1.19", "P -3.36 0.02 0.89", "P 3.37 0.02 0.89", "P -1.64 -3.00 0.95", "P 1.64 -3.00 0.95", "P -1.64 -2.25 -1.16", "P 1.64 -2.25 -1.16", "P -1.68 2.27 -1.14", "P 1.68 2.27 -1.14"], "next_states_found": [{"higher_by_eV": {"HSE06": 0.07}, "net_spin_μB": 1, "structure": "One P lies 0.75 Å inwards and 0.59 Å sideways from a site of P, with 3 P at 2.13, 2.18 and 2.22 Å and 1 Ni at 2.25 Å. One Ni lies 0.51 Å inwards and 0.15 Å sideways from a site of P, with 4 P at 2.23 (×2) and 2.25 (×2) Å. Those two sites are 3.50 Å apart. The sheet bends by 0.2 Å across the cell."}, {"higher_by_eV": {"HSE06": 0.48}, "net_spin_μB": 3, "structure": "One Ni lies 0.11 Å inwards from a site of P, with 3 P at 2.24 and 2.26 (×2) Å. The sheet bends by 0.2 Å across the cell."}]}, {"charge": -1, "method": "HSE06", "net_spin_μB": 2, "structure": "One Ni lies 0.14 Å inwards from a site of P, with 3 P at 2.25 Å. The sheet bends by 0.3 Å across the cell.", "largest_moments_μB": ["Ni 1.34", "P 0.12", "P 0.12", "P 0.09"], "Bader_charges_e": ["Ni +0.45"], "one_electron_levels_in_the_gap_eV": {"HSE06": ["0.02: up, filled, 90% on P, 10% on Ni", "0.43: up, filled, 91% on P, 9% on Ni", "0.01: down, filled, 100% on P"], "r²SCAN+rVV10 with spin–orbit coupling": ["0.27 (×2): filled"]}, "charge_correction_eV": 0.61, "nearest_atoms": ["Ni 0.00 0.00 0.74", "P 1.72 1.43 1.02", "P -1.72 1.43 1.02", "P 0.00 -0.86 -1.33", "P -3.33 -0.01 0.83", "P 3.33 -0.01 0.83", "P -1.66 2.31 -1.01", "P 1.66 2.31 -1.01", "P -1.64 -2.98 0.76", "P 1.64 -2.98 0.76"], "next_states_found": [{"higher_by_eV": {"HSE06": 0.03}, "net_spin_μB": 0, "structure": "One P lies 0.66 Å inwards and 0.64 Å sideways from a site of P, with 3 P at 2.14, 2.16 and 2.22 Å and 1 Ni at 2.18 Å. One Ni lies 0.77 Å inwards and 0.26 Å sideways from a site of P, with 5 P at 2.18 (×2), 2.23 (×2) and 2.76 Å. Those two sites are 3.51 Å apart. The sheet bends by 0.3 Å across the cell."}]}], "lowest_neutral_shapes_of_the_search": [{"method": "r²SCAN+rVV10, roughly, in the small cell", "above_the_lowest_eV": 0.0, "net_spin_μB": 1, "structure": "One P lies 0.78 Å inwards and 0.65 Å sideways from a site of P, with 3 P at 2.15, 2.17 and 2.24 Å and 1 Ni at 2.22 Å. One Ni lies 0.58 Å inwards and 0.16 Å sideways from a site of P, with 4 P at 2.20 (×2) and 2.22 (×2) Å. Those two sites are 3.52 Å apart. The sheet bends by 0.2 Å across the cell."}, {"method": "r²SCAN+rVV10, roughly, in the small cell", "above_the_lowest_eV": 0.06, "net_spin_μB": 1, "structure": "One Ni lies 0.29 Å inwards and 0.15 Å sideways from a site of P, with 3 P at 2.16 (×2) and 2.20 Å."}, {"method": "r²SCAN+rVV10, roughly, in the small cell", "above_the_lowest_eV": 0.64, "net_spin_μB": 3, "structure": "One Ni lies 0.21 Å inwards from a site of P, with 3 P at 2.18 (×2) and 2.20 Å."}], "run_times": ["r²SCAN+rVV10 single point in our DFT code (48 atoms): 12 s on 4 vCPUs (AMD EPYC).", "r²SCAN+rVV10 rough relaxations of the search, up to eight in turn, in our DFT code, 22 runs (48 atoms): 51 to 3,476 s each on 4 vCPUs (AMD EPYC, Intel Xeon).", "relaxations with a learned potential, and not DFT (48 atoms): 3 s on one shared H100.", "relaxations with the learned potential PET-MAD, and not DFT (48 atoms): 140 s on 16 vCPUs (AMD EPYC).", "r²SCAN+rVV10 single point in our DFT code, 5 runs (144 atoms): 32 to 149 s each on 16 vCPUs (AMD EPYC, AMD EPYC 9755).", "r²SCAN+rVV10 relaxation in our DFT code, 14 runs (144 atoms): 137 to 888 s each on 16 vCPUs (AMD EPYC, Intel Xeon).", "HSE06 single point in our DFT code (144 atoms): 13 s on one H200.", "HSE06 relaxation in our DFT code, 10 runs (144 atoms): 14 to 35 s each on one H100.", "HSE06 search for a lower electronic state in our DFT code, 5 runs (144 atoms): 41 to 82 s each on one H100.", "r²SCAN+rVV10 search for a lower electronic state in our DFT code, 4 runs (144 atoms): 380 to 1,020 s each on 16 vCPUs (Intel Xeon).", "screened hybrid single point in our DFT code (144 atoms): 35 s on one H200.", "screened hybrid single point with a search for a lower electronic state in our DFT code, 3 runs (144 atoms): 44 to 135 s each on one H100.", "rev-vdW-DF2 single point in our DFT code (144 atoms): 20 s on 16 vCPUs (AMD EPYC).", "rev-vdW-DF2 relaxation with a search for a lower electronic state in our DFT code, 3 runs (144 atoms): 172 to 433 s each on 16 vCPUs (AMD EPYC 9755, Intel Xeon).", "r²SCAN+rVV10 spin–orbit single point in our DFT code (144 atoms): 10 s on one H100.", "r²SCAN+rVV10 spin–orbit single point with a search for a lower electronic state in our DFT code, 3 runs (144 atoms): 17 to 28 s each on one H100."]}